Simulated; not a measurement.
{"formula": "K4Re2OCl10", "space_group": "I4/mmm", "property": "phonon spectrum", "method": {"name": "harmonic phonons by finite displacements in r²SCAN+rVV10", "program": "The DFT code for the forces and phonopy 4.13 for the interpolation, with our own scripts for the force constants and sums", "known_error": "In our tests of r²SCAN on magnetic insulators, mostly with a U, the highest optical frequency at Γ, without any longitudinal shift, was typically 1% from the measured one and at worst 35% (17 crystals), and the entropy, which lacks the spins' part, up to 22% too low (4)."}, "notes": ["The force constants are from frozen waves at 5 distinct wavevectors, on a superlattice that is at least 13 Å across.", "Its magnetic state has less symmetry than its space group, as has any distortion that comes with it, which can split modes, and where it makes two kinds of one named point, the softer is listed.", "The LO–TO splitting is from Born charges and ε∞ found by perturbation theory with PBEsol+U, on the crystal as relaxed in PBEsol+U, with a U of 2.5 eV on Re, so the longitudinal modes and the highest frequency are less sure than the rest.", "The optical frequencies at Γ are without the shift of the longitudinal modes.", "The sums over the modes are given whether or not the crystal survives to each temperature, and leave out anharmonicity, thermal expansion and the spins' part.", "An instability between the calculated wavevectors could be missed, as could a weak one to a uniform strain.", "The Debye temperature is that of a Debye spectrum with the same mean frequency, and can lie far from the usual one, which rests on the sound waves.", "The dispersion's lines are in the reciprocal axes of the conventional cell, and run from Γ up to the wave that doubles the primitive cell. A point with * is interpolated, which is least sure for the lowest branches, and can make a real mode imaginary. At ζ = 0 the longitudinal modes have their shift for that direction. The moments make some equivalent directions unlike. Each line is only one of those, and its indices don't say which.", "Wavevectors q are in the reciprocal axes of the conventional cell.", "The values leave out spin–orbit coupling.", "The remaining notes are on the crystal's structure and ground state.", "Without a U, the gap in r²SCAN+rVV10 of a compound with moments on an open d shell can be several times too narrow.", "With spin–orbit coupling a gap in r²SCAN+rVV10 is usually too narrow, so it needn't be nearer the real one than the gap without.", "The magnetic orders were compared without spin–orbit coupling, which is strong on Re, and can change which is lowest.", "r²SCAN+rVV10 can choose the wrong magnetic order, or give one to a crystal that really has none."], "caution": "The crystal's structure or ground state is in some doubt; see the notes after the results.", "values": {"has_imaginary_modes": false, "highest_frequency_cm-1": 878, "optical_frequencies_at_gamma_cm-1": [45, 45, 58, 59, 69, 69, 69, 69, 75, 78, 78, 87, 92, 92, 95, 95, 115, 123, 123, 135, 138, 138, 148, 156, 156, 163, 163, 174, 174, 180, 180, 181, 186, 194, 216, 282, 285, 292, 294, 296, 296, 303, 304, 324, 341, 380, 380, 872], "highest_longitudinal_frequency_at_gamma_cm-1": 878, "frequencies_at_zone_boundary_cm-1": {"q = (1/2, 0, 1/2)": [27, 35, 43, 44, 54, 60, 62, 64, 66, 70, 74, 75, 79, 83, 93, 95, 102, 109, 109, 110, 121, 123, 125, 137, 144, 148, 156, 159, 161, 169, 171, 172, 174, 177, 185, 187, 188, 216, 283, 285, 289, 290, 293, 294, 315, 319, 329, 336, 379, 382, 872], "q = (0, 0, 1)": [31, 31, 38, 39, 40, 40, 46, 64, 64, 72, 73, 75, 76, 78, 96, 96, 97, 104, 104, 115, 121, 122, 133, 136, 140, 147, 149, 149, 166, 166, 171, 171, 183, 183, 187, 187, 194, 218, 282, 284, 285, 296, 296, 303, 303, 313, 334, 337, 379, 379, 872], "q = (1/2, 1/2, 0)": [39, 46, 49, 51, 51, 58, 60, 61, 67, 75, 76, 81, 83, 95, 96, 100, 101, 109, 109, 109, 118, 120, 138, 141, 154, 157, 158, 162, 166, 169, 170, 170, 170, 172, 177, 180, 180, 215, 283, 291, 295, 296, 301, 304, 304, 306, 319, 334, 380, 380, 872]}, "dispersion_cm-1": {"(ζ, 0, 0)": {"ζ = 0": [0, 0, 0, 45, 45, 58, 65, 69, 69, 69, 75, 75, 78, 78, 87, 91, 91, 95, 99, 115, 123, 128, 135, 138, 138, 148, 156, 156, 163, 168, 174, 174, 180, 181, 186, 187, 194, 216, 282, 285, 292, 294, 296, 296, 304, 323, 324, 341, 380, 382, 872], "ζ = 1/2*": [27, 35, 44, 47, 52, 60, 61, 64, 65, 70, 71, 78, 81, 82, 93, 95, 103, 108, 109, 110, 121, 123, 125, 136, 144, 149, 156, 159, 162, 168, 169, 173, 174, 179, 184, 186, 189, 216, 283, 285, 289, 290, 294, 294, 313, 324, 326, 337, 379, 382, 872], "ζ = 1": [31, 31, 38, 39, 40, 40, 46, 64, 64, 72, 73, 75, 76, 78, 96, 96, 97, 104, 104, 115, 121, 122, 133, 136, 140, 147, 149, 149, 166, 166, 171, 171, 183, 183, 187, 187, 194, 218, 282, 284, 285, 296, 296, 303, 303, 313, 334, 337, 379, 379, 872]}, "(ζ, ζ, 0)": {"ζ = 0": [0, 0, 0, 45, 45, 58, 65, 69, 69, 69, 75, 75, 78, 78, 87, 91, 91, 95, 99, 115, 123, 128, 135, 138, 138, 148, 156, 156, 163, 168, 174, 174, 180, 181, 186, 187, 194, 216, 282, 285, 292, 294, 296, 296, 304, 323, 324, 341, 380, 382, 872], "ζ = 1/4*": [29, 31, 43, 44, 47, 56, 59, 63, 68, 73, 77, 78, 84, 89, 91, 95, 100, 101, 104, 112, 118, 126, 128, 137, 146, 156, 158, 159, 160, 167, 171, 175, 176, 178, 183, 184, 187, 215, 282, 287, 287, 294, 296, 303, 308, 318, 321, 339, 380, 381, 873], "ζ = 1/2": [39, 46, 49, 51, 51, 58, 60, 61, 67, 75, 76, 81, 83, 95, 96, 100, 101, 109, 109, 109, 118, 120, 138, 141, 154, 157, 158, 162, 166, 169, 170, 170, 170, 172, 177, 180, 180, 215, 283, 291, 295, 296, 301, 304, 304, 306, 319, 334, 380, 380, 872]}, "(0, 0, ζ)": {"ζ = 0": [0, 0, 0, 45, 45, 58, 59, 69, 69, 69, 69, 75, 78, 78, 91, 91, 95, 95, 104, 115, 123, 123, 135, 138, 138, 148, 156, 156, 163, 163, 174, 174, 180, 180, 186, 189, 194, 216, 282, 285, 292, 296, 296, 303, 304, 306, 329, 341, 380, 380, 878], "ζ = 1/2*": [19, 19, 32, 41, 41, 52, 52, 64, 65, 72, 72, 75, 77, 78, 96, 96, 98, 98, 101, 115, 122, 123, 134, 136, 141, 148, 152, 152, 165, 165, 172, 172, 182, 182, 186, 188, 194, 217, 282, 285, 287, 296, 296, 303, 304, 311, 330, 340, 379, 380, 875], "ζ = 1": [31, 31, 38, 39, 40, 40, 46, 64, 64, 72, 73, 75, 76, 78, 96, 96, 97, 104, 104, 115, 121, 122, 133, 136, 140, 147, 149, 149, 166, 166, 171, 171, 183, 183, 187, 187, 194, 218, 282, 284, 285, 296, 296, 303, 303, 313, 334, 337, 379, 379, 872]}}, "density_of_states": {"bin_width_cm-1": 50, "percent_of_modes": [9, 23, 18, 23, 2, 11, 9, 4, 0, 0, 0, 0, 0, 0, 0, 0, 0, 2]}, "mean_frequency_cm-1": 177, "mean_frequency_by_element_cm-1": {"K": 97, "Re": 150, "O": 518, "Cl": 181}, "debye_temperature_of_the_mean_frequency_K": 340, "widest_gap_cm-1": 489, "branch_groups": [{"branches": 37, "range_cm-1": [0, 194], "kinetic_energy_percent": {"Cl": 56, "K": 32, "Re": 11}}, {"branches": 1, "range_cm-1": [215, 218], "kinetic_energy_percent": {"Re": 58, "Cl": 42}}, {"branches": 10, "range_cm-1": [281, 341], "kinetic_energy_percent": {"Cl": 87, "Re": 12}}, {"branches": 2, "range_cm-1": [379, 382], "kinetic_energy_percent": {"O": 90}}, {"branches": 1, "range_cm-1": [871, 878], "kinetic_energy_percent": {"O": 97}}], "zero_point_energy_meV_per_atom": 33.0, "vibrational_free_energy_meV_per_atom": {"50 K": 32, "100 K": 27, "200 K": 5, "298 K": -27, "600 K": -169, "1000 K": -416}, "vibrational_entropy_J_per_K_mol_atoms": {"50 K": 5.5, "100 K": 14.1, "200 K": 27.2, "298 K": 36.1, "600 K": 52.7, "1000 K": 65.3}, "isochoric_heat_capacity_J_per_K_mol_atoms": {"50 K": 8.8, "100 K": 15.9, "200 K": 21.3, "298 K": 23.0, "600 K": 24.4, "1000 K": 24.7}, "isochoric_specific_heat_at_298_K_J_per_g_K": 0.435, "mean_on_site_force_constant_N_per_m": {"K": 25, "Re": 396, "O": 314, "Cl": 86}, "rms_displacement_along_one_axis_at_298_K_Å": {"K": 0.181, "Re": 0.111, "O": 0.122, "Cl": 0.152}, "rms_displacement_along_one_axis_at_0_K_Å": {"K": 0.072, "Re": 0.035, "O": 0.057, "Cl": 0.062}, "rms_displacement_by_axis_at_298_K_Å": {"K": {"c": 0.163, "perpendicular to c": 0.19}, "Re": {"c": 0.099, "perpendicular to c": 0.116}, "O": {"c": 0.1, "perpendicular to c": 0.131}, "Cl": {"c": 0.155, "perpendicular to c": 0.15}}}, "structure": {"cell": {"a": 6.945, "c": 17.648}, "sites": [["K", "4c", 0, 0.5, 0], ["K", "4d", 0, 0.5, 0.25], ["Re", "4e", 0, 0, 0.1063], ["O", "2a", 0, 0, 0], ["Cl", "4e", 0, 0, 0.2422], ["Cl", "16m", 0.2424, 0.2424, 0.112]], "relaxed_in": "r²SCAN+rVV10", "starting_structure": "a calculated one from the Materials Project"}, "ground_state": {"method": "r²SCAN+rVV10", "program": "dft", "energy_above_hull_meV_per_atom": 16, "magnetic_order": "antiferromagnetic"}, "notes_on_the_results": {"notes": ["The zone's boundary is listed only where a wave doubles the cell. The softest mode there has 45% of its kinetic energy on Cl and 45% on Re, and moves the atoms mostly perpendicular to c.", "The forces are those of its calculated antiferromagnetic order at 0 K.", "The remaining notes are on the crystal's structure and ground state.", "The ground state's band edges weren't searched for again with spin–orbit coupling, so its gap with that may be too wide."]}, "run_times": {"this_property": ["r²SCAN+rVV10 single point, 73 runs (spin-polarised): from 24 s (34 atoms, 36 k-points) to 2.0 min (68 atoms, 18 k-points) on 16 vCPUs, summing to 64 min.", "PBEsol+U single point, 2 runs (34 atoms, spin-polarised): 18 s (3×3×3 k-mesh) and 25 s (60 k-points) on 16 vCPUs (Intel Xeon).", "PBEsol+U relaxation (34 atoms, 3×3×3 k-mesh, spin-polarised, 6 steps): 4 s on one H100 GPU.", "PBEsol+U single point with band energies, 2 runs (34 atoms, 60 k-points, spin-polarised): 4 s (bands at 21 k-points) and 4 s (bands at 40 k-points) on one H100 GPU.", "PBEsol+U DFPT permittivity and Born charges with their ground state (34 atoms, 3×3×3 k-mesh, further k-points of its own for the field's response, spin-polarised): 81 s on 16 vCPUs (AMD EPYC).", "phonopy, phonon spectrum and thermal properties from given force constants (17 atoms): 4 s on 4 vCPUs (AMD EPYC).", "phonopy, phonon density of states from given force constants (17 atoms): 3 s on 4 vCPUs (AMD EPYC).", "phonopy, phonon dispersion from given force constants (17 atoms): 3 s on 4 vCPUs (AMD EPYC).", "Together these used 18 vCPU-hours and 12 s of an H100."]}}